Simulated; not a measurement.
{"formula": "Zn5Al7", "space_group": "Pmm2", "property": "electric field gradients and quadrupole couplings", "method": {"name": "r²SCAN", "program": "dft", "known_error": "In our tests on 74 crystals, 83 quadrupole couplings of various elements lay typically 10% from the measured ones, and within 25% four times in five, though small ones can be far off."}, "caution": "Some of these results are doubtful; see the notes after them.", "structure": {"cell": {"a": 2.803, "b": 11.828, "c": 5.579}, "sites": [["Zn", "1a", 0, 0, 0], ["Zn", "2g", 0, 0.3333, 0.4849], ["Zn", "2h", 0.5, 0.1655, 0.7434], ["Al", "1a", 0, 0, 0.5035], ["Al", "1d", 0.5, 0.5, 0.2305], ["Al", "1d", 0.5, 0.5, 0.7302], ["Al", "2g", 0, 0.3307, 0.982], ["Al", "2h", 0.5, 0.1661, 0.2453]], "relaxed_in": "r²SCAN", "starting_structure": "a calculated one from the Alexandria database"}, "values": {"sites": null}, "ground_state": {"method": "r²SCAN", "program": "dft", "energy_above_hull_meV_per_atom": 36, "magnetic_order": "none"}, "notes_on_the_results": {"notes": ["The gradients are for atoms at rest. Vzz is the tensor's principal value of largest size, in 10²¹ V/m², and η its asymmetry. C_Q is the size of eQVzz/h, for ²⁷Al, which has spin 5/2 and Q = +146.6 mb (Stone, IAEA, INDC(NDS)-0833, 2021). A site's number counts its element's sites in the structure's order. None is given as a value, since a gradient at Al didn't settle.", "At Al1, Vzz = +0.36 along c (towards a neighbouring Zn) and η = 0.52, so ²⁷Al has C_Q = 1.27 MHz and its highest NQR line at 0.363 MHz. A coarser mesh of k-points changes it by 19%.", "At Al2, Vzz = +0.30 along b and η = 0.08, so ²⁷Al has C_Q = 1.05 MHz and its highest NQR line at 0.316 MHz. A coarser mesh of k-points changes it by 21%.", "The gradient at Al3 didn't settle, since its Vzz of about +0.16 changes by 0.09 on a coarser mesh of k-points.", "At Al4, Vzz = +0.50 towards a neighbouring Zn and η = 0.37, so ²⁷Al has C_Q = 1.76 MHz and its highest NQR line at 0.514 MHz.", "At Al5, Vzz = +0.60 at 38° to its shortest bond (to Zn) and η = 0.33, so ²⁷Al has C_Q = 2.13 MHz and its highest NQR line at 0.627 MHz.", "By Löwdin's projections, Al1's p orbital along the axis of Vzz holds 0.97 electrons, and the two across it 0.83 each on average; Al4's p orbital along the axis of Vzz holds 0.91 electrons, and the two across it 0.76 each on average; Al5's p orbital along the axis of Vzz holds 1.05 electrons, and the two across it 0.77 each on average. These counts move charge from anions to cations, so they compare only between sites with like neighbours, and to about 0.03 electron. In our tests such counts followed large changes of a gradient, but not always those of about 10%.", "Vzz at other sites: Zn1 −0.74 (with η = 0.97, so of unsure sign), Zn2 −1.41, Zn3 −1.90.", "At another element's site that isn't called unsure, a coarser mesh of k-points may change the gradient by up to a quarter, or by 0.04 × 10²¹ V/m² where it is small."]}, "run_times": {"this_property": ["r²SCAN single point with electric field gradients (12 atoms, 1,024 k-points): 20 s on 16 vCPUs (AMD EPYC).", "r²SCAN single point with electric field gradients (12 atoms, 468 k-points): 33 s on 4 vCPUs (AMD EPYC).", "r²SCAN single point (12 atoms, 468 k-points): 45 s on 4 vCPUs (AMD EPYC).", "Together these used 11 vCPU-minutes."]}}